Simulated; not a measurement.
{"series": "Core levels after adsorption of the hydrides of Si, P, S and Cl on fluorinated monoclinic HfO₂(-111), with 18.3 F per nm²", "what_changes": "the element", "about": "These values are gathered from the members' own records, and the series may have further members that aren't given here. A pair of members is compared in the methods that have both. The methods disagree on it if two put it in opposite orders, each by more than any stated margin, and it's otherwise too close to tell if one is within that margin. Signs are counted likewise. A percentage is null where the mean size is within the margin. Agreement between methods doesn't show that they're right.", "quantities": [{"quantity": "shift of the named atom's line from the free molecule's, in eV", "methods_and_checks": ["Plane-wave PAW DFT in VASP 6.6.1, as the difference of total energies with and without a core hole, corrected on a surface for the hole's periodic images. Each functional takes the same structure, which r²SCAN+rVV10 in our DFT code relaxed, mostly from a learned potential's proposal. Each element's binding energies are tied to one measured line, so the functionals' agreement on their size shows little, and it's their changes between members that test them. The runs have a frozen core, and on our test molecules r²SCAN's 2p shifts of Al, Si, P and S were on average 6 to 7% larger than all-electron PySCF's, by up to 0.6 eV, and some metals' were off by as large a share or more. A small shift whose initial- and final-state parts nearly cancel can be off by a larger one. A member with unlike atoms of an element gives the sort that its note names. Unless the quantity names an element, that atom can be of another element from one member to the next, as the one that binds comes first. Outside metals each face has its own zero, its vacuum level, so a change of binding energy between faces includes that of their potentials, and spectra wouldn't show it as it stands. Members can differ in their site and coverage, and their own records have the known errors."], "members": [{"member": "PH3", "note": "2p3/2 of P in PH3, bonded to 3 H, and to Hf of the surface; counted from free PH3's P bonded to 3 H; its sort is unchecked against measurements", "r²SCAN": 0.44, "HSE06": 0.51, "PBEsol": 0.35}, {"member": "H2S", "note": "2p3/2 of S in H2S, bonded to 2 H, and to Hf of the surface; counted from free H2S's S bonded to 2 H; its sort is unchecked against measurements", "r²SCAN": 0.3, "HSE06": 0.36, "PBEsol": 0.21}], "agreement": {"margin": 0.1, "all methods": {"on_each_member's_sign": {"agree": 2, "disagree": 0}, "on_each_pair's_order": {"agree": 1, "disagree": 0}}, "HSE06 against r²SCAN": {"on_each_member's_sign": {"agree": 2, "disagree": 0}, "on_each_pair's_order": {"agree": 1, "disagree": 0}, "mean_difference": 0.065, "mean_absolute_difference_as_percent_of_the_mean_size": 17.6, "mean_absolute_difference_in_changes_between_members_as_percent_of_their_mean_size": 7.1}, "PBEsol against r²SCAN": {"on_each_member's_sign": {"agree": 2, "disagree": 0}, "on_each_pair's_order": {"agree": 1, "disagree": 0}, "mean_difference": -0.09, "mean_absolute_difference_as_percent_of_the_mean_size": 24.3, "mean_absolute_difference_in_changes_between_members_as_percent_of_their_mean_size": 0.0}}}, {"quantity": "shift from the substrate's own line, of a surface atom that the species has changed, in eV", "methods_and_checks": ["Plane-wave PAW DFT in VASP 6.6.1, as the difference of total energies with and without a core hole, corrected on a surface for the hole's periodic images. Each functional takes the same structure, which r²SCAN+rVV10 in our DFT code relaxed, mostly from a learned potential's proposal. Each element's binding energies are tied to one measured line, so the functionals' agreement on their size shows little, and it's their changes between members that test them. The runs have a frozen core, and on our test molecules r²SCAN's 2p shifts of Al, Si, P and S were on average 6 to 7% larger than all-electron PySCF's, by up to 0.6 eV, and some metals' were off by as large a share or more. A small shift whose initial- and final-state parts nearly cancel can be off by a larger one. A member with unlike atoms of an element gives the sort that its note names. Unless the quantity names an element, that atom can be of another element from one member to the next, as the one that binds comes first. Outside metals each face has its own zero, its vacuum level, so a change of binding energy between faces includes that of their potentials, and spectra wouldn't show it as it stands. Members can differ in their site and coverage, and their own records have the known errors."], "members": [{"member": "PH3", "note": "4f7/2 of surface Hf bonded to 3 O and 4 F, and to P of the species; its sort is unchecked against measurements", "r²SCAN": 0.9, "HSE06": 0.91, "PBEsol": 0.87}, {"member": "H2S", "note": "4f7/2 of surface Hf bonded to 3 O and 4 F, and to S of the species; its sort is unchecked against measurements", "r²SCAN": 0.95, "HSE06": 0.98, "PBEsol": 0.91}], "agreement": {"margin": 0.1, "all methods": {"on_each_member's_sign": {"agree": 2, "disagree": 0}, "on_each_pair's_order": {"agree": 0, "disagree": 0, "too_close_to_tell": 1}}, "HSE06 against r²SCAN": {"on_each_member's_sign": {"agree": 2, "disagree": 0}, "on_each_pair's_order": {"agree": 0, "disagree": 0, "too_close_to_tell": 1}, "mean_difference": 0.02, "mean_absolute_difference_as_percent_of_the_mean_size": 2.2, "mean_absolute_difference_in_changes_between_members_as_percent_of_their_mean_size": null}, "PBEsol against r²SCAN": {"on_each_member's_sign": {"agree": 2, "disagree": 0}, "on_each_pair's_order": {"agree": 0, "disagree": 0, "too_close_to_tell": 1}, "mean_difference": -0.035, "mean_absolute_difference_as_percent_of_the_mean_size": 3.8, "mean_absolute_difference_in_changes_between_members_as_percent_of_their_mean_size": null}}}]}